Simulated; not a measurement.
{"formula": "MnRh5S8", "space_group": "F-43m", "property": "Bader charges", "method": {"name": "r²SCAN, with Bader's analysis of the density", "program": "our DFT code", "known_error": "In our tests on over 100 crystals, our DFT code's and VASP's mean charges of an element differed by 0.01 e in the median, and by about 0.3 e at most, in perchlorates, where our DFT code's match a calculation with all the electrons."}, "notes": ["Sites are numbered by element in the order of the structure's list, and are given only where an element's atoms differ by 0.05 e or more.", "A Bader charge is not an oxidation state: in a salt it's usually smaller, and in an alloy it also counts how the atoms share the space.", "Our own script averages the atoms' charges, and gives any maximum of the density on a bond between two like atoms of a non-metal or metalloid to those atoms.", "The remaining notes are on the crystal's structure and ground state.", "r²SCAN can choose the wrong magnetic order, or give one to a crystal that really has none."], "caution": "The crystal's structure or ground state is in some doubt; see the notes after the results.", "values": {"mean_charges_e": {"Mn": 1.19, "Rh": 0.59, "S": -0.52}, "charges_of_unlike_sites_e": {"Rh1": 0.47, "Rh2": 0.62, "S1": -0.43, "S2": -0.6}, "mean_basin_volumes_Å3": {"Mn": 13.7, "Rh": 15.1, "S": 19.5}}, "structure": {"cell": {"a": 9.928}, "sites": [["Mn", "4a", 0, 0, 0], ["Rh", "4c", 0.25, 0.25, 0.25], ["Rh", "16e", 0.6245, 0.6245, 0.6245], ["S", "16e", 0.3861, 0.3861, 0.3861], ["S", "16e", 0.8634, 0.8634, 0.8634]], "relaxed_in": "r²SCAN", "starting_structure": "a calculated one from the Alexandria database"}, "ground_state": {"method": "r²SCAN", "program": "our DFT code", "energy_above_hull_meV_per_atom": 53, "magnetic_order": "ferrimagnetic"}, "notes_on_the_results": {"notes": ["The remaining notes are on the crystal's structure and ground state.", "Calculated moments can open a gap as narrow as this crystal's in one that is really a metal, as r²SCAN's do in TaSe₂, though a real gap may also be wider.", "The ground state leaves out spin–orbit coupling, which is strong on Rh, and can change or remove the moments, and with them the order and any gap."]}, "run_times": {"this_property": ["Our DFT code, r²SCAN single point with Bader charges (14 atoms, 6×6×6 k-mesh, spin-polarised): 37 s on 4 vCPUs (AMD EPYC)."]}}